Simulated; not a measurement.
{"formula": "W2Co21B6", "space_group": "Fm-3m", "property": "a calculation that gave no result", "of": {"calculation": "harmonic phonons", "settings": {"functional": "r2SCAN", "listed": true, "wide": true}}, "method": {"name": "harmonic phonons, for the crystal as relaxed in r²SCAN", "program": "dft"}, "notes": ["The remaining notes are on the crystal's structure and ground state.", "r²SCAN puts the magnetic metals Cr, Fe and Co too low in energy beside many of their compounds, so one that has been made can seem unstable, most of all where that element is among its competing phases.", "r²SCAN can give a metal moments that are too large, or that the real one lacks, and can choose the wrong order."], "caution": "Some of these results are doubtful; see the notes after them.", "structure": {"cell": {"a": 10.405}, "sites": [["W", "8c", 0.25, 0.25, 0.25], ["Co", "4a", 0, 0, 0], ["Co", "32f", 0.3822, 0.3822, 0.3822], ["Co", "48h", 0, 0.1713, 0.1713], ["B", "24e", 0.275, 0, 0]], "relaxed_in": "r²SCAN", "starting_structure": "a measured one from the Crystallography Open Database"}, "ground_state": {"method": "r²SCAN", "program": "dft", "energy_above_hull_meV_per_atom": 23, "magnetic_order": "ferromagnetic"}, "notes_on_the_results": {"notes": ["Those differ slightly, which adds to the error of any difference between the runs, and can by itself fail a check.", "No spectrum is given, since one of its calculations didn't finish."]}, "run_times": {"this_calculation": ["r²SCAN single point, 7 runs (29 atoms, 8×8×8 k-mesh, spin-polarised): 30 s to 17 min each on 16 vCPUs, summing to 67 min.", "r²SCAN single point, 11 runs (58 atoms, 256 k-points, spin-polarised): 18 to 32 min each on 32 vCPUs (Intel Xeon), summing to 4.5 h.", "r²SCAN single point, 5 runs (58 atoms, 256 k-points, spin-polarised): 1.8 to 3.0 h each on 32 vCPUs (Intel Xeon), summing to 11 h.", "r²SCAN single point, with its SCF unconverged (58 atoms, 256 k-points, spin-polarised): 3.5 h on 32 vCPUs (Intel Xeon).", "r²SCAN single point, unfinished (58 atoms, 256 k-points, spin-polarised): 5.0 h on 32 vCPUs (Intel Xeon).", "Together these used 802 vCPU-hours."]}}